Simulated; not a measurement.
{"property": "XPS core-level shifts at a defect", "host": "wurtzite ZnO", "formula": "ZnO", "space_group": "P6_3mc", "defect": "an interstitial O", "symbol": "O_i(0)", "charge": 0, "series": ["Core-level shifts of the host's atoms around native defects in wurtzite ZnO"], "method": "Every value is calculated by DFT, and not measured, in the plane-wave PAW program VASP 6.6.1. The cell has 140 sites, on a lattice from r²SCAN in our DFT code, with one mean-value k-point, a cutoff of 410 eV, a finer grid for the density than usual and the PAW files O and Zn. The start is the lowest state of this charge in an earlier search of many sites, shapes and spins, in r²SCAN and HSE06. Its relaxation is in the meta-GGA r²SCAN, as a closed shell. That state's bonds, charges and core levels are used to choose at most three atoms, within 5.5 Å of the defect. On that structure, r²SCAN, the screened hybrid HSE06 and the GGA PBEsol give each one's binding energy as the difference of two total energies (ΔSCF), without and with a whole core hole. Its electron leaves the cell, the valence electrons relax, and the atoms and the other core electrons are held. The hole has no spin, and there is no spin–orbit coupling. Such an energy holds a constant of the PAW file, so only its shift is given, from a reference in the same supercell. Our own code aligns each cell with the perfect one by its far atoms' core levels, and takes out the potential of a charged defect's images, as Kumagai and Oba's point charges (Phys. Rev. B 89, 195205) in the crystal's calculated static permittivity. Bader charges are from critic2, with the smooth valence density summed in the whole density's basins, so they can differ from all-electron ones. The warm-ups start from neutral atoms' density, which in a charged cell draws a harmless warning from VASP's mixer (BRMIX).", "definitions": "A positive shift is to a higher binding energy. It's that between two peaks of one sample, with one Fermi level, in the limit of few defects. A defect that moves the Fermi level also moves all the peaks together, which isn't counted. A charged defect's own potential is counted, with no screening by free carriers or by a nearby defect of the other sign. The initial-state part is from the Kohn–Sham core level in the ground state, and the screening part is the rest, which is negative where the electrons screen the hole better than at the reference. The final state is the one that an SCF with a closed shell reached, and there are no satellites, widths or intensities. Few atoms lie beside a dilute defect, so a shift doesn't show that its peak could be seen. A small v is a vacancy.", "lab_check": "This method missed its lab check, whose mark was a mean miss of 25%. On 36 shifts of a host's atom with one or two known bonds changed, r²SCAN's mean miss was 0.63 eV, or 56% of the measured shifts' mean size (59% in HSE06 and 52% in PBEsol). Of the 34 that were measured at 0.3 eV or more, it gave 33 the right sign and 1 almost no shift, but it gave the smaller shift of Si–H in silicon the wrong sign. All are lines of O, C, Si, Ge or As, so no metal's line was checked, and none was measured at a lone defect in a bulk crystal. They are of the same bond at a surface, at an interface or in a film, where its strain, screening and charge differ. Our shift was too large in 13 of the 14 where our defect was charged (mostly O–H), and too small in 15 of the 22 where it was neutral. On 6 shifts between two forms of a guest, mostly in heavily doped or implanted samples, r²SCAN's mean miss was 2.55 eV (89%), with every sign right. Most of that miss is from two shifts in SiO₂ between forms of opposite charge, which it made about 2.5 times too large.", "known_error": "In our tests in r²SCAN, a cell about twice as large moved 35 shifts at 16 charged defects by a mean 0.02 eV (1.5% of their mean size) and at most 0.08, and 12 shifts at 6 neutral ones by a mean 0.04 eV (6%) and at most 0.15, at a deep defect in silicon. A cutoff of 600 eV with harder PAW files for the light elements moved 20 shifts by a mean 0.01 eV (0.7%). Like atoms' core levels in the perfect cells differ by up to 0.04 eV, and mostly by under 0.01, so a shift of under 0.1 eV means little. Searching 47 defects again, with three times the random moves, found a state that was over 0.1 eV lower at 5 of their 154 stable charges (3%), all in oxides.", "lines": [{"line": "O 1s", "atom": "O1", "which": "part of the defect itself, on no site of O's own or sharing one", "neighbours_in_r²SCAN": "1 O at 1.47 Å and 2 Zn at 1.94 Å", "Bader_charge_in_r²SCAN_e": -0.72, "against": "the line of O in the perfect crystal", "shift_eV": {"r²SCAN": 1.29, "HSE06": 1.43, "PBEsol": 1.2}, "agreement_between_methods": "The three methods agree on the sign. They span 0.23 eV, or 18% of their mean size.", "parts_in_r²SCAN_eV": {"initial_state": 0.96, "screening": 0.33}, "alignment_and_images_included_in_r²SCAN_eV": 0.04, "reference_sites_in_r²SCAN": [{"neighbours": "4 Zn at 1.97 to 1.98 Å", "Bader_charge_e": -1.27}]}, {"line": "Zn 2p", "atom": "Zn4", "which": "of the Zn at and around the defect, the one with the largest initial-state shift, which is on or near a site of its own, 1.9 Å from the nearest part of the defect", "neighbours_in_r²SCAN": "4 O at 1.93 to 1.97 Å", "Bader_charge_in_r²SCAN_e": 1.28, "against": "the line of Zn in the perfect crystal", "shift_eV": {"r²SCAN": 0.04, "HSE06": 0.04, "PBEsol": 0.04}, "agreement_between_methods": "The three methods agree that it's within 0.1 eV of zero. They span 0.00 eV.", "parts_in_r²SCAN_eV": {"initial_state": 0.11, "screening": -0.07}, "alignment_and_images_included_in_r²SCAN_eV": 0.04, "reference_sites_in_r²SCAN": [{"neighbours": "4 O at 1.97 to 1.98 Å", "Bader_charge_e": 1.27}]}], "structure_in_r²SCAN": {"shape": "One O lies 0.74 Å from a 4-fold site of O, with 1 O at 1.47 Å and 2 Zn at 1.94 Å. Of the host's other atoms, these have drawn apart: Zn–O from 1.97 to 2.76 Å and Zn–O from 1.97 to 2.75 Å.", "largest_force_eV_per_Å": 0.04, "triplet_above_the_closed_shell_at_this_structure_and_k_point_eV": 2.06, "nearest_and_most_shifted_atoms": {"columns": "atom, x, y and z (Å from the defect's middle), Bader charge (e), and initial-state shift (eV; O 1s and Zn 2p) from its own site in the perfect crystal, or for one of the defect's own atoms from its reference", "rows": ["O1 0.000 0.000 0.000 -0.72 +0.96", "O2 0.007 -1.099 -0.977 -0.70 +0.89", "Zn3 1.831 0.597 0.198 +1.28 +0.11", "Zn4 -1.832 0.595 0.197 +1.28 +0.11", "Zn5 0.000 -0.469 2.562 +1.30 -0.11", "Zn6 0.001 -2.684 0.125 +1.28 +0.08", "O7 -1.688 0.482 2.161 -1.27 -0.13", "O8 1.690 0.482 2.162 -1.27 -0.14", "Zn9 -0.002 -0.542 -2.823 +1.29 +0.00", "O10 -1.665 2.394 -0.548 -1.27 -0.02", "O11 1.666 2.396 -0.549 -1.27 -0.02", "O12 0.002 -2.389 2.047 -1.27 +0.08", "Zn13 0.001 3.233 0.085 +1.28 +0.00", "O14 -3.244 -0.498 -0.544 -1.27 +0.13", "O15 3.245 -0.496 -0.541 -1.27 +0.13", "O16 1.631 0.460 -3.196 -1.27 +0.05", "O17 0.000 -2.467 -3.275 -1.27 -0.12"]}, "primitive_cell_Å": ["3.2354 0.0000 0.0000", "-1.6177 2.8020 0.0000", "0.0000 0.0000 5.2115"], "supercell_matrix": [[2, 4, -1], [1, -3, -1], [-4, -3, -1]], "nearest_image_Å": 12.4}, "run_times": ["r²SCAN relaxation in VASP, with core levels and a triplet's single point (141 atoms): 732 s on 16 vCPUs (AMD EPYC).", "r²SCAN relaxation of the perfect cell in VASP, with core levels (140 atoms): 606 s on 16 vCPUs (AMD EPYC).", "r²SCAN single point in VASP, and its Bader charges in critic2, 2 runs (140 to 141 atoms): 525 to 629 s each on 16 vCPUs (AMD EPYC).", "r²SCAN single points without a core hole and with each, in VASP, from a semilocal warm-up, 3 runs (140 to 141 atoms): 648 to 909 s each on 16 vCPUs (AMD EPYC).", "HSE06 single point without a core hole, in VASP, from a semilocal warm-up, 2 runs (140 to 141 atoms): 999 to 2,003 s each on 16 vCPUs (Intel Xeon).", "HSE06 single point with a core hole, in VASP, from a semilocal warm-up, 4 runs (140 to 141 atoms): 1,045 to 1,996 s each on 16 vCPUs (AMD EPYC, Intel Xeon).", "PBEsol single points without a core hole and with each, in VASP, from a semilocal warm-up, 3 runs (140 to 141 atoms): 398 to 560 s each on 16 vCPUs (AMD EPYC).", "PBEsol single point without a core hole, in VASP, from a semilocal warm-up (140 atoms): 241 s on 16 vCPUs (AMD EPYC)."]}